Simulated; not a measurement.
{"formula": "MgCdTe2", "space_group": "I-42d", "property": "point defect", "of": {"defect": "Li on Cd's site"}, "method": {"name": "r²SCAN+rVV10 supercell at one k-point, searched from several starting structures in PBEsol, corrected for its size, and set against HSE06's band edges", "program": "VASP 6.6.1, with our DFT code for the band edges and the permittivity, and pydefect 0.10.1 for the correction", "known_error": "Twenty-four acceptors' levels were 0.26 eV from measured ones on average, and mostly too deep, and localised holes were up to 0.8 eV too deep; formation energies were 0.5 eV off for Schottky and Frenkel pairs, nearly all in halides, and a like calculation of neutral oxygen vacancies was 0.8 eV off."}, "notes": ["Charges from +1 to −1 were calculated, in a supercell of 48 atoms whose images lie 12.1 Å apart. There, at one mean-value k-point, away from Γ, VASP relaxed eight defect structures with PBEsol, and then, with r²SCAN+rVV10, the best at each charge that the defect held. A relaxation stops, often at its first step in the second functional, once it is predicted to gain under 4 meV more in the first or 8 meV in the second, and that gain is counted. One that runs out of steps may have up to 50 meV left. The size correction (after Kumagai and Oba) uses a static permittivity of 8.6 to 8.7 by axis.", "The remaining notes are on the crystal's structure and ground state.", "The gap in r²SCAN+rVV10 is typically 20 to 30% too narrow, by our tests.", "With spin–orbit coupling a gap in r²SCAN+rVV10 is usually too narrow, so it needn't be nearer the real one than the gap without."], "caution": "Some of these results are doubtful; see the notes after them.", "structure": {"cell": {"a": 6.471, "c": 12.977}, "sites": [["Mg", "4a", 0, 0, 0], ["Cd", "4b", 0, 0, 0.5], ["Te", "8d", 0.2441, 0.25, 0.125]], "relaxed_in": "r²SCAN+rVV10", "starting_structure": "a calculated one from the Materials Project"}, "values": {"host_band_gap_eV": 2.45, "stable_charges": [0, -1], "further_charges_may_be_stable": true, "transition_levels": [{"charges": "0/-1", "above_valence_band_eV": 0.37, "below_conduction_band_eV": 2.08, "kind": "hole localised at the defect"}], "formation_energy_with_fermi_level_at_valence_band_top_eV": {"+1": 1.29, "0": 1.05, "-1": 1.42}, "formation_energy_with_fermi_level_in_mid_gap_eV": 0.2, "growth_for_these_energies": {"favours_the_defect": "most", "chemical_potentials_from_elements_at_0_K_eV": {"Li": -1.72, "Cd": -0.94}, "in_equilibrium_with": ["solid MgTe from the Materials Project", "solid Li₂Te from the Materials Project", "solid MgTe₂ from the Materials Project"]}, "unpaired_electrons": {"0": 1, "-1": 0}, "capture_of_a_carrier": {"charge_before": 0, "captures": "electron", "zero_phonon_line_eV": 2.08, "relaxation_energy_eV": 0.52, "mean_phonon_energy_meV": 21, "huang_rhys_factor": 24.4, "classical_barrier_to_nonradiative_capture_eV": 1.18, "emission_peak_if_radiative_eV": 1.56, "emission_width_at_300_K_eV": 0.4}}, "ground_state": {"method": "r²SCAN+rVV10", "program": "our DFT code", "energy_above_hull_meV_per_atom": 3, "magnetic_order": "none"}, "notes_on_the_results": {"notes": ["Aligned by the mean electrostatic potential, HSE06's valence-band top lies 0.25 eV below r²SCAN+rVV10's, and its conduction-band bottom 0.09 eV above r²SCAN+rVV10's, whose gap is 2.11 eV with the supercell's settings. These values leave out spin–orbit coupling, which narrows the ground state's gap by 0.26 eV. Unless it is said below, a deep level stays put while those edges move, so its depth changes by that edge's shift.", "At the level (0/−1) the hole is localised on a single Te (one with 1 Cd, 1 Li and 2 Mg neighbours). Its energy is taken from the orbital that it empties, in the distorted cell with that orbital filled, since r²SCAN would spread it out, and moves with the valence-band top from r²SCAN to HSE06. It isn't known whether the defect can turn positive, since no starting structure put a second hole into the first one's distortion.", "At a charge of −1, it has 4 Te at 2.74 Å, where Cd had 4 Te at 2.83 Å. At a charge of 0 the defect has the localised hole. 65% of its orbital is on one Te, with 6% on another Te, 4.4 Å away. The first Te's 2 bonds to Mg, of 2.75 Å, lengthen by 0.08 Å, its bond to Li, of 2.74 Å, lengthens by 0.59 Å, and its bond to Cd, of 2.80 Å, lengthens by 0.09 Å. The Te moves 0.44 Å relative to those neighbours.", "At a charge of +1 it or the atoms near it can rearrange, but the best such structure that was found misses being stable by 0.24 eV where it comes nearest: it has 4 Te at 2.63 to 2.81 Å, where Cd had 4 Te at 2.83 Å, and lies 0.6 Å off the site, and 2 Te atoms have moved 0.9 to 1.0 Å off their sites.", "These energies put the crystal 3 meV per atom above its competing phases of other formulas, which is within the functional's error, so it is taken as level with them, which narrows the chemical potentials' range or fixes them.", "At a charge of 0 the defect can capture an electron from the conduction-band bottom, which frees 2.08 eV. The atoms then move, by 5.8 amu^½ Å in mass-weighted distance, and give 0.52 eV to phonons, so the emission peaks at 1.56 eV. Of that relaxation, 0.09 eV is the correction for the cell's size, mostly for the ions' polarisation beyond it. The motion and its forces are only those within the cell. By the forces that set off that motion, the phonons' mean energy is 21 meV, and so the Huang–Rhys factor is 24. That makes the band 0.25 eV wide at half its height in the cold, and 0.40 eV at 300 K. The two states' parabolas cross 1.2 eV up, which is the classical barrier to capture without light. Any error in HSE06's gap passes into these energies. Stiff modes rule the phonons' mean energy, so the Huang–Rhys factor is a lower bound. In our tests in GaN, this method's emission peaks were 0.15 to 0.9 eV too low.", "With the Fermi level less than 1.03 eV below the conduction-band bottom its energy is below zero, so it would form until it had pushed the Fermi level back.", "Only the nearest neighbours are listed, so longer bonds may be left out. HSE06 often makes so wide a gap too narrow, by a few tenths of an eV or, in the widest, by over 2 eV, so levels may lie further from one edge or both than is given, and one just inside the true gap may be missed. The edges' error also passes into the formation energies of charged states, and of those with a shallow or localised carrier."]}, "run_times": {"this_property": ["Our DFT code, r²SCAN single point, 2 runs (8 atoms): 8 s (32 k-points) and 11 s (147 k-points) on 4 vCPUs (AMD EPYC).", "Our DFT code, r²SCAN single point with band energies, 3 runs (8 atoms): from 6 s (32 k-points, bands at 3 k-points) to 11 s (32 k-points, bands at 39 k-points) on 4 vCPUs (AMD EPYC), summing to 27 s.", "Our DFT code, HSE06 single point (8 atoms, 32 k-points): 25 s on 16 vCPUs (AMD EPYC).", "Our DFT code, r²SCAN DFPT Γ-point phonons, permittivity and Born charges with their ground state (8 atoms, 75 k-points, further k-points of its own for the field's response): 50 s on 16 vCPUs (AMD EPYC).", "pydefect, finite-size charge corrections, 11 runs: 2 s each on 4 vCPUs, summing to 22 s.", "Its runs, timed or not, include those on the perfect crystal, and any on an element, but not those behind its hull of competing phases."]}}